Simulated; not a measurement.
{"formula": "ThCuPO", "space_group": "P4/nmm", "property": "Seebeck coefficient against doping and temperature", "of": {"carriers": "holes"}, "method": {"name": "Boltzmann equation at a constant relaxation time, on r²SCAN's bands with spin–orbit coupling", "program": "The DFT code and BoltzTraP2 26.3.1", "known_error": "In our tests on six undoped semimetals at 300 K, it had the wrong sign in four, and missed the measured coefficients by 9 to 177 μV/K. In later tests with the DFT code on ScAs and WSi₂, whose bands overlap by over 1 eV, it had the right signs, and missed their small coefficients by up to 7 μV/K. Our only test on a doped crystal whose bands overlap by over 0.1 eV in r²SCAN was Cu₃SbSe₄, which is really a semiconductor, and there it missed measured coefficients by up to 340 μV/K. Our checks add no k-points between the lines that a note describes, so a value can occasionally be off by several times what they show, above all where many bands cross near an edge, as in a supercell."}, "notes": ["Each mass is that of one parabolic band with as many holes and the same conductivity or Seebeck coefficient. Those are of the holes alone, and count the undoped crystal's own among them.", "The values without an axis are for grains of all orientations side by side.", "While one sign of carrier conducts, the coefficient depends on how the relaxation time changes with energy, and not on its length. The second set of values has scattering in proportion to the density of states, which in doped crystals missed measurements by more, nearly always falling short, and sometimes had the wrong sign. Among undoped semimetals it had the measured sign in CoSi, NbP, NbAs, TaAs and ScAs, but on r²SCAN's bands not in Fe₂VAl.", "Doping only moves the Fermi level in the static crystal's bands, which is crude at 10²¹ per cm³. Phonon drag and polarons are left out, and whether the crystal can be so doped or so heated isn't calculated.", "The remaining notes are on the crystal's structure and ground state.", "r²SCAN puts Cu's and Ag's filled d levels too high, so such a compound's gap is typically 0.6 to 1.1 eV too narrow, and can close."], "caution": "Some of these results are doubtful; see the notes after them.", "values": {"net_doping_per_cm3": [1e+18, 1e+19, 1e+20, 1e+21], "seebeck_coefficient_microvolt_per_K": {"300 K": [0, 5, 37, 22], "600 K": [-1, 4, 42, 44], "900 K": [3, 7, 37, 61]}, "seebeck_coefficient_with_scattering_by_density_of_states_microvolt_per_K": {"300 K": [-5, -1, 25, 10], "600 K": [-18, -16, 10, 19], "900 K": [-26, -24, -5, 25]}, "seebeck_coefficient_by_axis_microvolt_per_K": {"a": {"300 K": [-7, -1, 33, 24], "600 K": [-8, -3, 37, 46], "900 K": [-2, 1, 33, 64]}, "c": {"300 K": [74, 76, 64, 4], "600 K": [84, 85, 82, 9], "900 K": [82, 82, 83, 19]}}, "conductivity_over_relaxation_time_1e18_per_ohm_m_s": {"300 K": [8.0, 8.1, 9.6, 43], "600 K": [11, 11, 12, 42], "900 K": [14, 14, 15, 40]}, "conductivity_over_relaxation_time_by_axis_1e18_per_ohm_m_s": {"a": {"300 K": [11, 11, 13, 60], "600 K": [15, 15, 16, 59], "900 K": [20, 20, 21, 57]}, "c": {"300 K": [1.9, 2.0, 3.3, 7.7], "600 K": [2.6, 2.6, 3.5, 7.6], "900 K": [3.0, 3.0, 3.6, 7.3]}}, "undoped_seebeck_coefficient_microvolt_per_K": {"300 K": -1, "600 K": -1, "900 K": 3}, "undoped_seebeck_coefficient_with_scattering_by_density_of_states_microvolt_per_K": {"300 K": -5, "600 K": -19, "900 K": -26}, "undoped_seebeck_coefficient_by_axis_microvolt_per_K": {"a": {"300 K": -7, "600 K": -8, "900 K": -3}, "c": {"300 K": 73, "600 K": 84, "900 K": 82}}, "undoped_conductivity_over_relaxation_time_1e18_per_ohm_m_s": {"300 K": 8.0, "600 K": 11, "900 K": 14}, "undoped_conductivity_over_relaxation_time_by_axis_1e18_per_ohm_m_s": {"a": {"300 K": 11, "600 K": 15, "900 K": 20}, "c": {"300 K": 1.9, "600 K": 2.5, "900 K": 3.0}}, "undoped_carriers_of_each_sign_per_cm3": {"300 K": 4.3e+19, "600 K": 7.8e+19, "900 K": 1.2e+20}, "fermi_level_below_the_valence_band_top_eV": {"300 K": [0.04, 0.04, 0.09, 0.38], "600 K": [0.04, 0.04, 0.08, 0.38], "900 K": [0.03, 0.04, 0.08, 0.37]}, "conductivity_mass_in_electron_masses": {"300 K": [0.35, 0.35, 0.43, 0.66], "600 K": [0.44, 0.45, 0.48, 0.68], "900 K": [0.51, 0.51, 0.53, 0.7]}, "seebeck_mass_in_electron_masses": {"300 K": [0.69, 0.69, 0.68, 0.75], "600 K": [0.72, 0.72, 0.73, 0.74], "900 K": [0.74, 0.74, 0.75, 0.73]}, "highest_power_factor_over_relaxation_time_1e10_W_per_m_K2_s": {"300 K": 3.7, "600 K": 11, "900 K": 17}, "doping_at_that_power_factor_per_cm3": {"300 K": 4e+20, "600 K": 5e+20, "900 K": 7e+20}, "seebeck_coefficient_at_that_power_factor_microvolt_per_K": {"300 K": 44, "600 K": 65, "900 K": 74}, "overlap_of_these_bands_eV": 0.16}, "structure": {"origin_choice": 2, "cell": {"a": 3.893, "c": 8.303}, "sites": [["Th", "2c", 0.25, 0.25, 0.3335], ["Cu", "2a", 0.75, 0.25, 0], ["P", "2c", 0.25, 0.25, 0.8319], ["O", "2b", 0.75, 0.25, 0.5]], "relaxed_in": "r²SCAN", "starting_structure": "a calculated one from the Materials Project"}, "ground_state": {"method": "r²SCAN", "program": "dft", "energy_above_hull_meV_per_atom": 0, "magnetic_order": "none"}, "notes_on_the_results": {"notes": ["The undoped crystal's own electrons and holes change the coefficient by 10 μV/K or more up to 10²⁰ per cm³ at 300 K, up to 10²⁰ at 600 K and up to 10²⁰ at 900 K, and the second set's often at heavier doping and lower temperature too. Those values, of which some even have their sign reversed, hang on the overlap, and on giving electrons and holes the same relaxation time. r²SCAN can close a real gap.", "The bands have an overlap of 0.16 eV, against an overlap of 0.30 eV without spin–orbit coupling. A narrow gap or an overlap can change much with the method, and these results with it. r²SCAN puts empty f bands too low and filled ones too high, so these results would be unreliable if the narrow f bands of Th lay near a band edge, which this calculation doesn't tell.", "Within 0.3 eV of their top, the valence bands have maxima at Γ (one valley), at a point near k = (0.07, 0, 0) (4 valleys) and at a point near k = (0.02, 0.01, 0) (one valley, 0.12 eV lower). Here k is in the reciprocal axes of the conventional cell. Valleys with a barrier of under 15 meV between them count as one. Where two bands cross, the interpolation can make the crossing look like a valley.", "The sums count the calculated bands' states within 1.2 eV of the band edges, with BoltzTraP2's limit on the Fermi function's argument (fd._FD_XMAX) set to 60. For the second set, our script finds the mean squared velocity at each energy in bins of 0.005 meV, on up to eight randomly shifted k-meshes.", "BoltzTraP2 interpolated the bands from 619 k-points that symmetry leaves distinct, and misses further points near the edges by about 1 meV. The crystal's lattice planes lie up to 8.3 Å apart, so each k-point near a band edge was put on a line of 12 across the zone, at right angles to those planes. As a check, the sums were repeated with lines of half as many, and with a Fourier series that is smoother from one line to the next, and on a coarser mesh of the interpolated bands, each time with other random shifts. That changes the given tables of Seebeck coefficients and conductivities by 1% or less, with a coefficient's size taken as at least 86 μV/K and at most 500.", "If the real crystal has a gap, even HSE06 may leave it too narrow or closed, since the structure was relaxed without one, which can move the bonds that set it.", "The undoped values hang on the overlap, and the coefficient above all on the assumption that electrons and holes have the same relaxation time. At 900 K the two sets disagree even in its sign, so the bands alone don't settle it.", "The highest power factor is sought among the dopings of 10¹⁷ to 10²¹ per cm³ that give the coefficient the carriers' own sign, and leave the Fermi level within 0.5 eV of the overlap. At 300, 600 and 900 K its coefficient is under 100 μV/K in size, so the carriers' own conduction of heat would leave a poor thermoelectric."]}, "run_times": {"this_property": ["r²SCAN+SOC single point with band energies, 4 runs (8 atoms, 432 k-points): from 13 s (bands at 40 k-points) to 35 s (bands at 196 k-points) on 16 vCPUs (AMD EPYC), summing to 84 s.", "r²SCAN+SOC single point with band energies, 2 runs (8 atoms, 432 k-points, bands at 136 k-points): 3.1 to 6.4 min each on 4 vCPUs (Intel Xeon).", "BoltzTraP2, band interpolation and Boltzmann transport, 4 runs (8 atoms, 5 bands): from 16 s to 44 s (both of those: 619 irreducible k-points) on 4 vCPUs (Intel Xeon), summing to 2.1 min.", "BoltzTraP2, band interpolation and search for valleys (8 atoms, 5 bands, 353 irreducible k-points): 13 s on 4 vCPUs (AMD EPYC).", "Together these used 70 vCPU-minutes."]}}